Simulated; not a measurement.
{"formula": "CdSnP2", "space_group": "I-42d", "property": "relaxed structure and ground state", "method": {"name": "PBEsol", "program": "dft", "in_general": "The crystal is relaxed with density functional theory in a plane-wave PAW code, using PBEsol, a GGA functional, with spin. DFT starts from a learned potential's guess (PET-MAD or PET-OMat) where that lies near the starting structure, and from the starting structure too where the guess goes far. A few collinear magnetic orders are tried wherever a moment survives, and the relaxation keeps the starting symmetry unless such an order lowers it. All this is at 0 K, for perfectly ordered crystals, without zero-point energy, spin–orbit coupling, a Hubbard U or long-range dispersion forces."}, "values": {"volume_Å3_per_atom": 25.05, "density_g_per_cm3": 4.86, "formation_energy_eV_per_atom": -0.089, "band_gap_eV": 0.36, "least_direct_gap_eV": 0.36, "magnetic_order": "none"}, "structure": {"cell": {"a": 5.887, "c": 11.562}, "sites": [["Cd", "4a", 0, 0, 0], ["Sn", "4b", 0, 0, 0.5], ["P", "8d", 0.254, 0.25, 0.125]], "relaxed_in": "PBEsol", "starting_structure": "a calculated one from the Materials Project", "before_relaxation": {"space_group": "I-42d", "cell": {"a": 5.931, "c": 11.618}, "sites": [["Cd", "4a", 0, 0, 0], ["Sn", "4b", 0, 0, 0.5], ["P", "8d", 0.2582, 0.25, 0.125]]}}, "notes_on_the_results": {"notes": ["Relaxed CdSnP₂: space group I-42d, 8 atoms in the primitive cell, 25.05 Å³ per atom, 4.86 g/cm³", "Neighbours: Cd has 4 P at 2.55 Å [CdP₄ tetrahedron]. Sn has 4 P at 2.52 Å [SnP₄ tetrahedron]. P has 2 Sn at 2.52 Å and 2 Cd at 2.55 Å.", "Formation energy: −0.089 eV per atom, from hcp Cd (space group P6_3/mmc), white Sn (space group I4_1/amd; PBEsol puts this form 26 meV per atom lower than grey Sn) and black P (space group Cmce; measured enthalpies start from red P or else from white P, which lies higher).", "Magnetism: no moments survive from a start with parallel spins.", "Band gap (PBEsol): 0.36 eV, direct, at Γ."]}, "run_times": {"this_calculation": ["PBEsol single point, 5 runs (8 atoms): from 2 s (75 k-points, light settings) to 8 s (75 k-points, spin-polarised) on 4 vCPUs (AMD EPYC), summing to 25 s.", "PBEsol relaxation (8 atoms, 5×5×5 k-mesh, 4 steps): 14 s on 4 vCPUs (AMD EPYC).", "PBEsol single point with band energies, 3 runs (8 atoms, 147 k-points): from 4 s (bands at 3 k-points) to 12 s (bands at 70 k-points) on 4 vCPUs (AMD EPYC), summing to 22 s.", "Together these used 4.1 vCPU-minutes."]}}